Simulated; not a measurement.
{"formula": "Au8Ga2Sn", "space_group": "C2/m", "property": "band gap", "method": {"name": "HSE06, without phonons or spin–orbit coupling", "program": "dft", "known_error": "In our tests HSE06 closed several narrow gaps, of up to 0.3 eV, and an optical one of 0.75 eV. A zero can also be false where the real crystal has a lower symmetry."}, "caution": "The crystal's structure or ground state is in some doubt; see the notes after the results.", "structure": {"cell": {"a": 17.792, "b": 3.626, "c": 6.766, "beta": 77.03}, "sites": [["Au", "4i", 0.0665, 0, 0.3452], ["Au", "4i", 0.1692, 0, 0.9774], ["Au", "4i", 0.3096, 0, 0.6869], ["Au", "4i", 0.44, 0, 0.3188], ["Ga", "4i", 0.2967, 0, 0.3083], ["Sn", "2a", 0, 0, 0]], "relaxed_in": "r²SCAN", "starting_structure": "a calculated one from the Alexandria database"}, "values": {"band_gap_eV": 0.0, "band_gap_with_spin_orbit_eV": null}, "ground_state": {"method": "r²SCAN", "program": "dft", "energy_above_hull_meV_per_atom": 34, "band_gap_eV": 0.0, "band_gap_with_spin_orbit_eV": 0.0, "magnetic_order": "none"}, "notes_on_the_results": {"notes": ["HSE06 with spin–orbit coupling wasn't run, since so plain a metal would have no gap with it either.", "The remaining notes are on the crystal's structure and ground state.", "The crystal's relaxation moved far from the starting structure."]}, "run_times": {"this_property": ["HSE06 single point with band energies (11 atoms, 80 k-points, bands at 6 k-points): 29 s on 16 vCPUs (AMD EPYC)."]}}